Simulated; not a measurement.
{"formula": "Ti4Ge3Si", "space_group": "P2_1/m", "property": "electron–phonon coupling and superconductivity", "method": {"name": "Harmonic phonons and their coupling to the electrons by linear response in r²SCAN, without spin–orbit coupling, and then the isotropic Eliashberg equations, with an assumed μ* of 0.13, the conventional value (arXiv:cond-mat/9604124), which we take at the phonons' root mean square energy", "program": "dft", "known_error": "In our tests on 39 superconductors it gave 0.3 to 5.5 times the measured transition temperature, and typically 1.3 times, on 20 its λ was typically 1.5 times the value inferred from experiment, and a few metals that hardly superconduct, or don't, got transitions of up to 12 K."}, "notes": ["The mesh of phonons stands for a supercell 11 Å wide. The electrons' smearing of 0.4 eV, with which the phonons were calculated, can hide a weak charge-density wave. For the sums over the Fermi surface, the phonons and their coupling were interpolated onto a much denser mesh.", "A transition temperature of zero means that none was found down to 0.1 K."], "caution": "Some of these results are doubtful; see the notes after them.", "structure": {"cell": {"a": 5.078, "b": 3.701, "c": 13.306, "beta": 90.22}, "sites": [["Ti", "2e", 0.1244, 0.25, 0.3367], ["Ti", "2e", 0.1334, 0.25, 0.8349], ["Ti", "2e", 0.3629, 0.25, 0.5926], ["Ti", "2e", 0.3672, 0.25, 0.0892], ["Ge", "2e", 0.6518, 0.25, 0.7735], ["Ge", "2e", 0.8376, 0.25, 0.5248], ["Ge", "2e", 0.8414, 0.25, 0.0261], ["Si", "2e", 0.6491, 0.25, 0.2731]], "relaxed_in": "r²SCAN", "starting_structure": "an ordered model of a disordered alloy, made by putting other elements into a structure from the Materials Project or the Crystallography Open Database and relaxing it with the learned potential PET-OMat"}, "values": {"electron_phonon_coupling_lambda": 0.11, "lambda_by_the_element_that_moves": {"Ti": 0.06, "Ge": 0.05, "Si": 0.01}, "three_lowest_branches_share_of_lambda_percent": 9, "most_strongly_coupled_share_of_the_zone_that_gives_half_of_lambda_percent": 37, "superconducting_temperature_K": 0.0, "superconducting_temperature_at_other_mu_star_K": {"0.10": 0, "0.16": 0}, "superconducting_temperature_anisotropic_K": 0.0, "sommerfeld_coefficient_with_phonon_enhancement_mJ_per_K2_per_mol_of_formula_units": 4.3, "states_of_both_spins_at_fermi_level_per_eV_per_atom": 0.2, "plasma_energy_eV": 2.0, "root_mean_square_fermi_speed_1e6_m_per_s": 0.35, "coupling_weighted_logarithmic_mean_phonon_energy_meV": 24, "coupling_weighted_root_mean_square_phonon_energy_meV": 28, "lambda_times_mean_square_phonon_energy_meV2": 90, "phonon_energy_below_which_half_of_lambda_lies_meV": 26, "highest_phonon_energy_meV": 51}, "ground_state": {"method": "r²SCAN", "program": "dft", "energy_above_hull_meV_per_atom": 32, "magnetic_order": "none"}, "notes_on_the_results": {"notes": ["The density of states is averaged over much less than 0.1 eV, and a mean over that range differs from it.", "With an eighth of the points on the mesh for the Fermi surface, λ comes out 2% lower. The full mesh's density of states is within 3% of the converged one. The phonons' own mesh wasn't refined. The phonons were calculated directly at none of the wavevectors that would double the primitive cell, so an instability there could be missed."]}, "run_times": {"this_property": ["r²SCAN single point (16 atoms, 40 k-points): 10 s on 4 vCPUs (AMD EPYC).", "r²SCAN single point (16 atoms, 352 k-points): 16 s on 16 vCPUs (AMD EPYC).", "r²SCAN relaxation (16 atoms, 140 k-points, 2 steps): 17 s on 16 vCPUs (AMD EPYC).", "r²SCAN DFPT electron–phonon coupling with its ground state, Boltzmann resistivity and Eliashberg equations (16 atoms, 243 k-points, 9-point q-mesh, 4,608-point fine k- and q-mesh): 13 h on 60 vCPUs (Intel Xeon).", "Together these used 791 vCPU-hours."]}}